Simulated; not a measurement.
{"formula": "Mg30NiFeO32", "space_group": "P4/mmm", "property": "magnetic ground state among collinear orders", "method": {"name": "r²SCAN+U (U = 2.4 eV on Ni and 2.5 eV on Fe)", "program": "dft", "known_error": "On oxides and halides with a U in our tests, it told rightly whether a magnet has a net moment or is an antiferromagnet in 158 of 184, missed measured ordered moments by 0.3 μB on average, and gave an order to 10 of 11 that really have none. Its competing phases and elements may have used any of our builds. Put on one zero, their energies agreed within 0.13 meV per atom in nine of ten, but about one magnetic run in fifty ended in another state."}, "notes": ["The moments are spins alone, and a site's is that within a sphere whose radius is about 0.4 of its atom's shortest bond.", "A label such as O1 counts that element's sites, in the structure's order.", "In our tests on oxides, the gap in r²SCAN with a U missed measured ones by 0.5 eV on average, and was about as often too wide as too narrow."], "caution": "Some of these results are doubtful; see the notes after them.", "values": {"magnetic_order": "ferrimagnetic", "kind_of_order_is_decided_in_this_method": false, "net_moment_μB_per_formula_unit": 2.0, "magnetisation_T": 0.039, "site_moments_μB": {"Ni": -1.69, "Fe": 3.44, "O1": -0.04, "O2": 0.05, "O5": -0.04, "O7": 0.03}, "list_of_orders": [{"order": "spins opposed in all of the Fe–Ni pairs at 5.96 Å and all of the Ni–Ni pairs at 8.40 Å", "energy_meV_per_magnetic_atom": -1.3}, {"order": "the ground state's order (spins opposed in all of the Fe–Ni pairs at 5.96 Å and none of the Ni–Ni pairs at 8.40 Å)", "energy_meV_per_magnetic_atom": -1.3}, {"order": "spins opposed in half of the Fe–Ni pairs at 5.96 Å and none of the Ni–Ni pairs at 8.40 Å", "energy_meV_per_magnetic_atom": -0.7}, {"order": "parallel spins", "energy_meV_per_magnetic_atom": 0}]}, "structure": {"cell": {"a": 8.425, "c": 8.401}, "sites": [["Mg", "1a", 0, 0, 0], ["Mg", "1c", 0.5, 0.5, 0], ["Mg", "2e", 0, 0.5, 0.5], ["Mg", "2f", 0, 0.5, 0], ["Mg", "4j", 0.2499, 0.2499, 0], ["Mg", "4k", 0.2497, 0.2497, 0.5], ["Mg", "8s", 0.2493, 0, 0.2508], ["Mg", "8t", 0.2485, 0.5, 0.2502], ["Ni", "1b", 0, 0, 0.5], ["Fe", "1d", 0.5, 0.5, 0.5], ["O", "2g", 0, 0, 0.2484], ["O", "2h", 0.5, 0.5, 0.2498], ["O", "4i", 0, 0.5, 0.2491], ["O", "4l", 0.2498, 0, 0], ["O", "4m", 0.2504, 0, 0.5], ["O", "4n", 0.2504, 0.5, 0], ["O", "4o", 0.2432, 0.5, 0.5], ["O", "8r", 0.2501, 0.2501, 0.2502]], "relaxed_in": "r²SCAN+U (U = 2.4 eV on Ni and 2.5 eV on Fe)", "starting_structure": "a calculated one from the Materials Project"}, "ground_state": {"method": "r²SCAN+U", "program": "dft", "energy_above_hull_meV_per_atom": 5}, "notes_on_the_results": {"notes": ["By their coarse meshes of k-points, the list's energies can be several meV off.", "The lowest calculated mixture of competing phases rests on the fitted energy of Ni, with which that metal's compounds are usually off by 0.1 eV for each of its atoms, and seldom by over 0.3. Alloys and other metal-rich compounds of Ni are left out in r²SCAN+U, and one of them might lower the mixture.", "The magnetic order is undecided, since the lowest states are too close to rank with confidence. One of them has opposed spins and no net moment, and the values are for another. Spins are opposed in all of the Fe–Ni pairs at 5.96 Å and in none of the Fe–Fe pairs at 8.40 Å.", "This is the lowest state found from seven collinear starts. The list's distances and energies, per Ni or Fe atom, are from rougher runs with fewer k-points, on the structure relaxed from parallel spins. With the full k-points, and relaxed only where that promised a gain, this state lies 1.3 meV per Ni or Fe atom below parallel spins. Relaxing this order promised next to no gain, so its structure is the one to which the parallel start relaxed. The list leaves out further states, from −0.7 up.", "The electrons with a U may settle in several states, and this is the lowest that a search found in this cell."]}}